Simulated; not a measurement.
{"formula": "TlIO2Cl2", "space_group": "Cmcm", "property": "spin–orbit splittings at the band edges", "method": {"name": "r²SCAN with spin–orbit coupling", "program": "dft", "known_error": "In our tests on 11 semiconductors with no atom heavier than tellurium, r²SCAN's split-off energies were typically 5% under the measured ones (in Carrier and Wei, arXiv:cond-mat/0403409), while its gaps are usually too narrow, and its spin splittings have had only one test against measurement (Sakano et al., arXiv:1205.3005)."}, "notes": ["The bands, and so the gap, were made self-consistent with spin–orbit coupling, with no atom moved.", "The crystal has an inversion, which with time reversal keeps every level twofold, so no band's spins are split.", "Coordinates of k are in the reciprocal axes of the conventional cell.", "The remaining notes are on the crystal's structure and ground state.", "The gap of a halide in r²SCAN+rVV10 is typically 25 to 35% too narrow, by our tests."], "values": {"r²SCAN_gap_without_the_coupling_eV": 1.57, "r²SCAN_gap_with_the_coupling_eV": 1.48, "valence_top_at": "near k = (0, 0, 0.21)", "conduction_bottom_at": "near k = (0.52, 0, 0)", "valence_spin_splitting_meV": 0, "valence_spin_splitting_coefficient_α_eV_Å": 0, "conduction_spin_splitting_meV": 0, "conduction_spin_splitting_coefficient_α_eV_Å": 0}, "structure": {"cell": {"a": 10.042, "b": 8.009, "c": 7.537}, "sites": [["Tl", "4a", 0, 0, 0], ["I", "4c", 0, 0.4725, 0.25], ["Cl", "8g", 0.2468, 0.0018, 0.25], ["O", "8f", 0, 0.33, 0.0661]], "relaxed_in": "r²SCAN+rVV10", "starting_structure": "a calculated one from the Open Quantum Materials Database"}, "ground_state": {"method": "r²SCAN+rVV10", "program": "dft", "energy_above_hull_meV_per_atom": 117, "magnetic_order": "none"}, "notes_on_the_results": {"notes": ["Without the coupling, neither edge is a threefold level that lies clear of the other bands, so no split-off energy is given."]}, "run_times": {"this_property": ["r²SCAN single point, 2 runs (12 atoms): 6 s (36 k-points) and 8 s (128 k-points) on 4 vCPUs (AMD EPYC).", "r²SCAN single point with band energies, 2 runs (12 atoms, 36 k-points): 7 s (bands at 33 k-points) and 9 s (bands at 54 k-points) on 4 vCPUs (AMD EPYC).", "r²SCAN+SOC single point with band energies (12 atoms, 36 k-points, with a search for the band edges over many further k-points): 7 s on 16 vCPUs (AMD EPYC).", "Together these used 3.9 vCPU-minutes."]}}